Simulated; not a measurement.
{"formula": "Ag4HgGe2S7", "space_group": "Cc", "property": "core-level binding energy in X-ray photoemission", "of": {"line": "Ge 3d5/2"}, "method": {"name": "HSE06 without the valence electrons' spin–orbit coupling, with a core electron taken out of one atom in a supercell of 56 atoms, and the valence electrons relaxed (ΔSCF)", "program": "dft", "known_error": "In our tests without moments, this calculation in HSE06 put 15 measured lines of elements past Ti too low by 0.4 to 2.8 eV, so only differences between one element's crystals should be set against measurements."}, "notes": ["The hole leaves the supercell charged. The DFT code adds 0.26 eV for its periodic images, with the electrons' permittivity of 6.9 to 7.7 that it gives in r²SCAN.", "Counted from the valence band's top, an energy tells as much of that top as of the atom's charge, and a spectrum that is counted from the Fermi level would lie higher.", "The sites of Ge are numbered as the structure lists them, and a value without a site is the mean over its atoms.", "The energies are the calculation's own, with no measured line to set their scale. In the supercell, the DFT code's search for a lower state of the electrons was off. Satellites, vibrations and surfaces are left out.", "The remaining notes are on the crystal's structure and ground state.", "r²SCAN puts Cu's and Ag's filled d levels too high, so such a compound's gap is typically 0.6 to 1.1 eV too narrow, and can close."], "structure": {"cell": {"a": 17.621, "b": 6.818, "c": 10.585, "beta": 92.79}, "sites": [["Ag", "4a", 0, 0.1067, 0], ["Ag", "4a", 0.0644, 0.2815, 0.3645], ["Ag", "4a", 0.2144, 0.3136, 0.0716], ["Ag", "4a", 0.2775, 0.1711, 0.4555], ["Hg", "4a", 0.4293, 0.1648, 0.186], ["Ge", "4a", 0.1385, 0.179, 0.7119], ["Ge", "4a", 0.3487, 0.3291, 0.7844], ["S", "4a", 0.0495, 0.3299, 0.8215], ["S", "4a", 0.1074, 0.1254, 0.1683], ["S", "4a", 0.1638, 0.3384, 0.5404], ["S", "4a", 0.2439, 0.1703, 0.8556], ["S", "4a", 0.3147, 0.3594, 0.2522], ["S", "4a", 0.3902, 0.1855, 0.6122], ["S", "4a", 0.4342, 0.2882, 0.9418]], "relaxed_in": "r²SCAN", "starting_structure": "a calculated one from the Materials Project"}, "values": {"binding_energy_from_the_valence_band_top_eV": 29.61, "binding_energy_from_the_valence_band_top_by_site_eV": {"Ge1": 29.52, "Ge2": 29.71}, "counted_from": "the valence band's top"}, "ground_state": {"method": "r²SCAN", "program": "dft", "energy_above_hull_meV_per_atom": 3, "magnetic_order": "none"}, "notes_on_the_results": {"notes": ["The same calculation in plain r²SCAN gives a mean of 30.82 eV. Part of that difference is the core's own, and alike in all of the element's crystals."]}, "run_times": {"this_property": ["HSE06 single point (28 atoms, 16 k-points): 71 s on 16 vCPUs (AMD EPYC).", "r²SCAN DFPT permittivity and Born charges with their ground state (28 atoms, 60 k-points, further k-points of its own for the field's response): 5.5 min on 16 vCPUs (AMD EPYC).", "pydefect, image-charge correction: 2 s on 4 vCPUs (AMD EPYC).", "HSE06 ΔSCF core-level binding energy from a ground state and a spin-polarised core-hole run, 2 runs (56 atoms, 8 k-points): 45 min each on 32 vCPUs (Intel Xeon).", "r²SCAN single point (28 atoms, 16 k-points): 34 s on 4 vCPUs (AMD EPYC).", "r²SCAN ΔSCF core-level binding energy from a ground state and a spin-polarised core-hole run, 2 runs (56 atoms, 8 k-points): 2.5 to 2.6 min each on 16 vCPUs (AMD EPYC).", "Together these used 51 vCPU-hours."]}}